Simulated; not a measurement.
{"title": "Cd dissolved in RuTi", "series": ["Cd in intermetallic compounds, on a host atom's site", "Guests in RuTi, on the Ru site", "Guests in RuTi, on the Ti site"], "method": "Plane-wave PAW DFT in our DFT code, in a neutral periodic cell of the ideal crystal, of fixed size, at 0 K, with no zero-point energy or spin–orbit coupling. The learned potential PET-OMat-S 1.0 proposed starting structures, and gives none of the values. r²SCAN relaxed them with quicker settings: a 2×2×2 k-mesh, a smearing of 0.2 eV, coarser grids, larger cores for a host's late metals, and plane waves that fade out around 390 eV. r²SCAN's energies are single points at those structures, on a 5×5×5 mesh (interpolated from a coarser one) with that cutoff at 450 eV and a search for lower electronic and magnetic states, and are extrapolated from a smearing of 0.1 eV to none. PBEsol, RPBE and optB86b-vdW gave single points on the coarse mesh, with spin only where r²SCAN has moments and with those structures stretched to each one's own lattice, and take r²SCAN's correction for the mesh.", "definitions": "A solution energy is that of putting one guest atom in the crystal, and is positive where that costs energy. The guest comes from hexagonal close-packed Cd. A removed host atom goes to a reservoir at either of two limits. Each is where the host meets that pure element (hexagonal close-packed Ru; hexagonal close-packed Ti) or, if that comes first, where the other element's vacancies cost nothing. Each method has its own limits, which are named as in r²SCAN. These are outer bounds, which ignore antisites, the host's other compounds and any that the guest would form. A relaxation volume is by how much the defect would swell a free crystal, from the cell's pressure. The strain energy is roughly what that swelling would take off the solution energy, and hasn't been taken off. A route's highest saddle includes the making of any vacancy, and so is its activation energy in equilibrium, along its easiest direction. Routes and sites that aren't listed aren't compared, and may be lower.", "known_errors": "These solution energies haven't been checked against measurements. In compounds, activation energies were on average 51% off the measured ones, and 9 of 10 were too high. That misses our mark for the values. In tests, a final mesh 1.6 times as dense moved 9 solution energies by 0.03 eV on average (0.9% of their size, and 0.06 eV at most). Cells of twice the size moved 15 solution energies by 0.05 eV on average (1.4% of their size, and 0.19 eV at most). VASP in our DFT code's place moved 9 solution energies by 0.01 eV on average (0.3% of their size, and 0.03 eV at most).", "doubts": ["Some of these results are doubtful; see the notes after them."], "host": {"name": "RuTi", "structure": "CsCl type", "space_group": "Pm-3m (221)", "r²SCAN lattice constants, Å": [3.066, 3.066, 3.066], "r²SCAN bulk modulus, GPa": 229, "supercell": "108 sites, at least 13.01 Å from their images", "formation energy, eV per atom": {"r²SCAN": -0.85, "PBEsol": -0.75, "RPBE": -0.74, "optB86b-vdW": -0.76}, "r²SCAN mean Bader charges, e": {"Ru": -1.45, "Ti": 1.45}, "r²SCAN chemical potentials, in eV from the pure elements'": {"Ru-rich": {"Ru": 0.0, "Ti": -1.7}, "Ti-rich": {"Ru": -1.7, "Ti": 0.0}}}, "sites": {"on the Ru site": {"solution energy, eV": {"against pure Ru": {"r²SCAN": 2.72, "PBEsol": 2.45, "RPBE": 2.56, "optB86b-vdW": 2.49}, "Ru-rich": {"r²SCAN": 2.72, "PBEsol": 2.45, "RPBE": 2.56, "optB86b-vdW": 2.49}, "Ti-rich": {"r²SCAN": 1.02, "PBEsol": 0.94, "RPBE": 1.08, "optB86b-vdW": 0.96}}, "agreement": "r²SCAN, PBEsol, RPBE and optB86b-vdW put its value against pure Ru from 2.45 to 2.72 eV, a spread of 10% of r²SCAN's value.", "in r²SCAN": {"guest's nearest atoms' distances, Å": {"Ti": [2.72, 2.72, 2.72, 2.72, 2.73, 2.73, 2.73, 2.73], "Ru": [3.07, 3.07, 3.07, 3.07, 3.07, 3.08]}, "guest's Bader charge, e": -0.63, "guest's Bader volume, Å³": 17.8, "guest's moment, μB": 0.0, "relaxation volume, Å³": 6.5, "those distances in the perfect crystal, Å": {"Ti": [2.66, 2.66, 2.66, 2.66, 2.66, 2.66, 2.66, 2.66], "Ru": [3.07, 3.07, 3.07, 3.07, 3.07, 3.07]}, "guest's distance from the site, Å": 0.0, "largest move of a host atom, Å": 0.07, "strain energy of the fixed cell, eV": 0.02, "atoms around the guest (x y z from it, Å)": "Ti -1.57 -1.57 1.57; Ti 1.57 -1.57 1.57; Ti -1.57 -1.57 -1.57; Ti 1.57 -1.57 -1.57; Ti -1.57 1.58 1.57; Ti 1.57 1.58 1.57; Ti -1.57 1.58 -1.57; Ti 1.57 1.58 -1.57; Ru 0.00 0.00 3.07; Ru 0.00 -3.07 0.00; Ru 0.00 0.00 -3.07; Ru -3.07 0.00 0.00; Ru 3.07 0.00 0.00; Ru 0.00 3.08 0.00"}}, "on the Ti site": {"solution energy, eV": {"against pure Ti": {"r²SCAN": 2.11, "PBEsol": 1.95, "RPBE": 2.01, "optB86b-vdW": 1.89}, "Ru-rich": {"r²SCAN": 0.41, "PBEsol": 0.44, "RPBE": 0.53, "optB86b-vdW": 0.36}, "Ti-rich": {"r²SCAN": 2.11, "PBEsol": 1.95, "RPBE": 2.01, "optB86b-vdW": 1.89}}, "agreement": "r²SCAN, PBEsol, RPBE and optB86b-vdW put its value against pure Ti from 1.89 to 2.11 eV, a spread of 10% of r²SCAN's value.", "in r²SCAN": {"guest's nearest atoms' distances, Å": {"Ru": [2.74, 2.74, 2.74, 2.74, 2.74, 2.74, 2.74, 2.74], "Ti": [3.02, 3.02, 3.02, 3.02, 3.03, 3.03]}, "guest's Bader charge, e": 0.05, "guest's Bader volume, Å³": 14.8, "guest's moment, μB": 0.0, "relaxation volume, Å³": 3.4, "those distances in the perfect crystal, Å": {"Ru": [2.66, 2.66, 2.66, 2.66, 2.66, 2.66, 2.66, 2.66], "Ti": [3.07, 3.07, 3.07, 3.07, 3.07, 3.07]}, "guest's distance from the site, Å": 0.0, "largest move of a host atom, Å": 0.08, "strain energy of the fixed cell, eV": 0.01, "atoms around the guest (x y z from it, Å)": "Ru 1.58 1.58 -1.58; Ru -1.58 1.58 1.58; Ru 1.58 -1.58 1.58; Ru 1.58 1.58 1.58; Ru 1.58 -1.58 -1.58; Ru -1.58 1.58 -1.58; Ru -1.58 -1.58 -1.58; Ru -1.58 -1.58 1.58; Ti 3.02 0.00 0.00; Ti -3.02 0.00 0.00; Ti 0.00 3.02 0.00; Ti 0.00 -3.02 0.00; Ti 0.00 0.00 3.03; Ti 0.00 0.00 -3.03"}}}, "compared": {"Ru-rich": {"lowest of these sites": {"r²SCAN": "Ti site", "PBEsol": "Ti site", "RPBE": "Ti site", "optB86b-vdW": "Ti site"}, "each route's highest saddle over the guest on its lowest site, eV": {"by Ru vacancies": {"r²SCAN": 9.23, "PBEsol": 8.63, "RPBE": 8.22, "optB86b-vdW": 8.6}, "by Ti vacancies": {"r²SCAN": 4.92, "PBEsol": 5.08, "RPBE": 4.51, "optB86b-vdW": 4.76}}, "lowest of these routes": {"r²SCAN": "by Ti vacancies", "PBEsol": "by Ti vacancies", "RPBE": "by Ti vacancies", "optB86b-vdW": "by Ti vacancies"}}, "Ti-rich": {"lowest of these sites": {"r²SCAN": "Ru site", "PBEsol": "Ru site", "RPBE": "Ru site", "optB86b-vdW": "Ru site"}, "each route's highest saddle over the guest on its lowest site, eV": {"by Ru vacancies": {"r²SCAN": 5.22, "PBEsol": 5.11, "RPBE": 4.7, "optB86b-vdW": 4.94}, "by Ti vacancies": {"r²SCAN": 7.7, "PBEsol": 7.6, "RPBE": 6.92, "optB86b-vdW": 7.21}}, "lowest of these routes": {"r²SCAN": "by Ru vacancies", "PBEsol": "by Ru vacancies", "RPBE": "by Ru vacancies", "optB86b-vdW": "by Ru vacancies"}}}, "notes_on_the_results": {"doubts": ["In r²SCAN the guest and a vacancy on the Ti sites still repel by 0.25 eV when 5.31 Å apart. If that comes from the cell's size, that site's solution, binding and activation energies are off by up to as much.", "The route by Ru vacancies has doubts, which its own record lists.", "The route by Ti vacancies has doubts, which its own record lists."]}, "run_times": ["r²SCAN relaxation of the perfect supercell, in our DFT code (108 atoms): 68 s on 16 vCPUs (AMD EPYC).", "r²SCAN single points at the full cutoff, on the fine mesh with a search for lower electronic states, and on the coarse mesh, in our DFT code (108 atoms): 961 s on 16 vCPUs (AMD EPYC).", "single points in PBEsol, RPBE, optB86b-vdW, in our DFT code (108 atoms): 217 s on 8 vCPUs (AMD EPYC).", "relaxations of a reference crystal or molecule in each functional, in our DFT code, 8 runs (2 atoms): 6 to 22 s each on 8 vCPUs (AMD EPYC, Intel Xeon 6975P-C, Intel Xeon Platinum 8488C).", "a search for single sites' forms with the learned potential PET-OMat-S 1.0, which only proposes structures, 2 runs (108 atoms): 40 to 42 s each on 4 vCPUs (AMD EPYC).", "r²SCAN relaxations of one site, in our DFT code, 2 runs (108 atoms): 116 to 141 s each on 8 vCPUs (AMD EPYC 9755).", "r²SCAN single points at the full cutoff, on the fine mesh with a search for lower electronic states, and on the coarse mesh, in our DFT code, 2 runs (108 atoms): 40 to 44 s each on one H100.", "single points in PBEsol, RPBE, optB86b-vdW, in our DFT code, 2 runs (108 atoms): 11 to 14 s each on one H100."]}